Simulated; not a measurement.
{"formula": "PbUO2(SeO3)2", "space_group": "Pmc2_1", "property": "point defect", "of": {"defect": "Pb vacancy", "site": ["Pb", "2b", 0.5, 0.4377, 0.2003]}, "method": {"name": "r²SCAN supercell at one k-point, searched from several starting structures in PBEsol, corrected for its size, and set against HSE06's band edges", "program": "VASP 6.6.1, with our DFT code for the band edges and the permittivity, and pydefect 0.10.1 for the correction"}, "notes": ["The band edges are HSE06's, by our DFT code, 3.5 eV apart. Aligned by the mean electrostatic potential, HSE06's valence-band top lies 0.44 eV below r²SCAN's, and its conduction-band bottom 0.94 eV above r²SCAN's, whose gap is 2.16 eV with the supercell's settings. These values leave out spin–orbit coupling, which narrows the ground state's gap by 0.19 eV. Unless it is said below, a deep level stays put while those edges move, so its depth changes by that edge's shift.", "Only the nearest neighbours are listed, so longer bonds may be left out.", "The remaining notes are on the crystal's structure and ground state.", "Where empty 5f levels set the gap, that in r²SCAN can be far narrower than a hybrid functional's, and we haven't tested it against measurement.", "With spin–orbit coupling a gap in r²SCAN is usually too narrow, so it needn't be nearer the real one than the gap without."], "caution": "Some of these results are doubtful; see the notes after them.", "structure": {"cell": {"a": 11.955, "b": 5.922, "c": 11.464}, "sites": [["Pb", "2a", 0, 0.0082, 0], ["Pb", "2b", 0.5, 0.4377, 0.2003], ["U", "4c", 0.2481, 0.5039, 0.4454], ["Se", "2a", 0, 0.3531, 0.2516], ["Se", "2b", 0.5, 0.1043, 0.9326], ["Se", "4c", 0.2677, 0.1391, 0.669], ["O", "2a", 0, 0.0893, 0.1995], ["O", "2b", 0.5, 0.1993, 0.7948], ["O", "4c", 0.1073, 0.3318, 0.3503], ["O", "4c", 0.1529, 0.3249, 0.0313], ["O", "4c", 0.1652, 0.1975, 0.5692], ["O", "4c", 0.2197, 0.2508, 0.7951], ["O", "4c", 0.3463, 0.3406, 0.3589], ["O", "4c", 0.3518, 0.3509, 0.6135], ["O", "4c", 0.3902, 0.245, 0.9969]], "relaxed_in": "r²SCAN", "starting_structure": "a measured one from the Crystallography Open Database"}, "values": {"stable_charges": null, "transition_levels": null, "formation_energy_with_fermi_level_at_valence_band_top_eV": null, "formation_energy_with_fermi_level_in_mid_gap_eV": null}, "ground_state": {"method": "r²SCAN", "program": "our DFT code", "energy_above_hull_meV_per_atom": 0, "magnetic_order": "none"}, "notes_on_the_results": {"notes": ["Charges from +2 to −2 were calculated, in a supercell of 96 atoms whose images lie 11.8 Å apart. There, at one mean-value k-point, away from Γ, VASP relaxed 32 defect structures with PBEsol, and then, with r²SCAN, the best at each charge that the defect held. A relaxation stops, often at its first step in the second functional, once it is predicted to gain under 4 meV more in the first or 8 meV in the second, and that gain is counted. One that runs out of steps may have up to 50 meV left. The size correction (after Kumagai and Oba) uses a static permittivity of 8.1 to 18.6 by axis. Of two sites it is on the one that is lowest at a charge of −2, by 0.09 eV in PBEsol. Its other charges were started only there, and on another site its levels may differ.", "The defect's levels aren't settled, since at a charge of +2 the whole cell rearranged. Started from the same rearrangement, the perfect supercell gains nothing that matters in PBEsol, so the rearrangement is the defect's own, and reaches too far for this cell.", "The study goes on without counting those runs of the defect, so none of the numbers below is settled. As the Fermi level rises through the gap, the defect's charge goes from +2 to +1, then −1, then −2. (+2/+1) lies 0.32 eV above the valence-band top and 3.23 eV below the conduction-band bottom. (+1/−1) isn't settled: it comes out 0.86 eV above the valence-band top and 2.69 eV below the conduction-band bottom, but would move towards the trapped hole's level by as much as that one is too deep, divided by its change of charge. The crossing (+1/−2) doesn't depend on that, and lies 1.05 eV above the valence-band top. (−1/−2) lies 1.42 eV above the valence-band top and 2.13 eV below the conduction-band bottom: its hole traps itself on and around one O (one with 1 Se neighbour). That comes from the closed shell's own orbital, counted from the band edge, which avoids the self-interaction that spreads such a carrier. This level moves with that edge, so HSE06's shift is no part of its depth. In our tests a carrier that spreads this far over its neighbours came out 0.2 to 0.3 eV too deep in a cell of the usual size.", "At a charge of −2, its 7 nearest O (at first 2.39 to 2.91 Å away) move by up to 0.6 Å outwards and 0.1 Å inwards. At a charge of +1, with one unpaired electron and 94% of the atoms' spin on two O, one O atom nearby moves 2.0 Å, and then has 1 O at 1.29 Å. At a charge of +2, one O atom nearby moves 1.7 Å, and then has 1 O at 1.43 Å, while 3 other O atoms move 0.8 to 1.2 Å. At a charge of −1 the defect has the trapped hole. 35% of its orbital is on one O, with 25% on one Se and 27% in all on two more O nearby. The first O's bond to Se, of 1.65 Å, hardly changes. Farther out, six O at 2.72 to 4.84 Å move most, by 0.12 to 0.16 Å.", "Formation energy, not settled: 1.81 eV with the Fermi level in mid-gap (1.91 eV at the valence-band top and −1.74 eV at the conduction-band bottom), under the conditions of growth that favour the defect most, with a chemical potential, counted from the element at 0 K, of −2.47 eV for Pb, in equilibrium with O₂ gas at 1000 K and 1 bar and solid USe₂O₇ from the Materials Project. Under the conditions that favour it least, it costs 0.84 eV more. Where the energy is below zero, the defect would form until it had moved the Fermi level.", "At a charge of −1 the defect can capture an electron from the conduction-band bottom, which frees 2.13 eV. Its luminescence isn't settled, since its levels aren't, so these numbers are only for information. The atoms then move, by 4.3 amu^½ Å in mass-weighted distance, and give 0.90 eV to phonons, so the emission peaks at 1.22 eV. Of that relaxation, 0.27 eV is the correction for the cell's size, mostly for the ions' polarisation beyond it. The motion and its forces are only those within the cell. By the forces that set off that motion, the phonons' mean energy is 69 meV, and so the Huang–Rhys factor is 13. That makes the band 0.59 eV wide at half its height in the cold, and 0.63 eV at 300 K. The two states' parabolas cross 0.41 eV up, which is the classical barrier to capture without light. Any error in HSE06's gap passes into these energies.", "At a charge of +2 and 0 at least one starting structure didn't settle, or rearranged the whole cell, and is left out. At a charge of 0 or above, the vacancy's holes can bond the anions around it in many ways. So further starting structures brought those anions together, or moved one towards the empty site. The most promising new structures, if any, were also relaxed in r²SCAN, and count where it finds them clearly lower. A still lower one isn't ruled out. Much of the conduction-band bottom lies on U, whose 5f levels r²SCAN misplaces, so the defect's levels are less sure than usual.", "These further numbers aren't settled. Another state at a charge of +2 isn't counted, since the whole cell rearranged. If it is counted, then by r²SCAN's own states, at +2, +1, 0, −1 and −2, without the trapped one, (+2/+1) lies 0.62 eV above the valence-band top.", "The remaining notes are on the crystal's structure and ground state.", "The ground state's band edges weren't searched for again with spin–orbit coupling, so its gap with that may be too wide."], "on_the_method": {"known_error": "This sort of defect wasn't checked systematically, but donors' levels deeper than 0.1 eV were 0.4 eV from measured ones on average, and anion vacancies' 0.6 eV; formation energies were 0.5 eV off for Schottky and Frenkel pairs, nearly all in halides, and a like calculation of neutral oxygen vacancies was 0.8 eV off."}}, "run_times": {"this_property": ["Our DFT code, r²SCAN single point (48 atoms, 12 k-points): 48 s on 4 vCPUs (AMD EPYC).", "Our DFT code, HSE06 single point (48 atoms, 8 k-points): 4.3 min on 32 vCPUs (AMD EPYC).", "Our DFT code, r²SCAN single point with band energies (48 atoms, 45 k-points, bands at 4 k-points): 28 s on 16 vCPUs (AMD EPYC).", "Our DFT code, r²SCAN DFPT Γ-point phonons, permittivity and Born charges with their ground state (48 atoms, 24 k-points, 96-point k-mesh for the field's response in a reduced basis): 5.6 h on 16 vCPUs (AMD EPYC).", "pydefect, finite-size charge corrections, 38 runs: 2 to 5 s each on 4 vCPUs (AMD EPYC), summing to 1.7 min.", "Its runs, timed or not, include those on the perfect crystal, and any on an element, but not those behind its hull of competing phases."]}}